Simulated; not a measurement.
{"property": "core-level binding energies and their shifts (XPS)", "surface": "bare Si(100), with buckled dimers (p(2×2))", "species": "NMe3 (trimethylamine), adsorbed whole. Its N is bonded to 1 Si of the surface.", "structure_from": "r²SCAN+rVV10 in our DFT code relaxed it, after a search with a learned potential. It's the lowest structure found in which the adsorbate stays whole, and its reactions, which may lead lower, weren't searched for. In that functional it lies at -1.88 eV from the clean slab and the free adsorbate.", "series": ["Core levels after adsorption of ammonia and the methylamines on bare Si(100), with buckled dimers (p(2×2)), changing the number of methyl groups", "Core levels after adsorption of NMe3 on Si(100), changing how the surface is ended"], "slab": "The slab was cut from the bulk crystal, with 7 atomic layers and an H-capped back. The lowest 2 layers and their H are held. Here its cell has 56 Si, 25 H, 3 C and N in all, on 1.18 nm², which makes 0.85 of the added species per nm². The p(2×2) buckling stands in for the real face's closely related c(4×2).", "definition": "A binding energy is the energy that takes one electron out of that atom's core shell, with the other electrons relaxed and the nuclei held, as in the main line of an X-ray photoelectron spectrum (XPS). It counts from the clean face's vacuum level, with the substrate's own lines held where they are on the clean face, as spectra are aligned in practice. A measured spectrum counts from the sample's Fermi level, and so lies several eV lower, so it's the distances between the lines here, the substrate's included, that compare with one. A shift is this line less the other, so that a positive one is a higher binding energy. Its initial-state part is the change in the depth of the shell's Kohn–Sham level without a hole, and its final-state part is the rest, which is negative where the hole is better screened. Satellites, multiplets and vibrations are left out.", "method": "Plane-wave PAW DFT in VASP 6.6.1, in r²SCAN, HSE06 and PBEsol, all on that one structure, with a cutoff of 450 eV, real-space projectors, Gaussian smearing of 0.05 eV, a shifted 2×2 mesh, and the Coulomb kernel cut off across the vacuum. The PAW files are Si_GW, H, C and N_GW. Each energy is the difference of two self-consistent total energies, with and without the hole (ΔSCF). The hole is spherical and has no spin, and the rest of the core is frozen. The runs have no spin. The electron leaves the slab. Our own classical correction turns the thin slab, with a hole in every cell, into a thick solid with one hole. It treats the hole as a charge in a layered dielectric (after Komsa and Pasquarello, Phys. Rev. Lett. 110, 095505, 2013), whose permittivity is the slab's own answer to a field in r²SCAN. With a hole the bands' fillings are held, with few or no empty bands, so VASP's warnings of too few bands and of their order are expected. The energy is minimised until a step gains under 3 meV, or for at most 16 steps (twice, if those still gain over 30), in PBEsol from the ground state's orbitals, and then in each other functional from the last one's. That aims at the state which grows out of the ground state, though where the hole pulls an empty level down, electrons can drift into it. HSE06 took one point of that mesh, plus r²SCAN's change from there to the whole mesh. Charges are Bader's, from critic2, and count the hole's own. They're only a rough guide to a shift, since a hole makes its atom's basin swell, and the border between two atoms of one element moves easily. So a species' gain of Bader electrons overstates what the hole draws from the slab, most of all where its atom is bonded to the surface. A bond here is a distance within about 0.4 Å of the sum of two covalent radii.", "scale": "The calculation gives only differences, so each functional is made to match one measured line of each element, which no shift depends on: N 1s at 405.52 eV in NH3 gas (as given by Jana and Herbert, 2023); C 1s at 290.84 eV in CH4 gas (as given by Wang and Chong, 2025); Si 2p3/2 at 107.1 eV in SiH4 gas (our estimate from the 107.3 eV that Ozaki et al., 2016 give for Si 2p, which we take for the doublet's centre).", "known_errors": "Our lab check was on bare and ended faces of Si, Ge, diamond and SiC, small organic molecules on Si and Ge, and bare III–V faces. r²SCAN missed 31 measured shifts between two lines of one element in one sample by 0.12 eV on average, or 25% of their mean size (HSE06 by 0.12 eV and PBEsol by 0.14 eV), and by 0.6 at most, and had the right sign in 24 of the 25 of 0.2 eV or more. It missed 6 distances between lines of unlike elements by 0.17 eV on average, or 0.06% (HSE06 by 0.16 eV and PBEsol by 0.24 eV), and by 0.3 at most. In a change of those from one species or surface to another it missed by 0.23 eV, or 25% of the changes' mean size. That met our own marks. On the molecules by which we chose the PAW files, r²SCAN's shifts differed on average from those of all-electron PySCF, whose whole core relaxes, by 0.04 eV for N (1%; 8 molecules; 0.02 eV in the final-state part alone), 0.05 eV for C (1%; 10 molecules; 0.03 eV in the final-state part alone) and 0.18 eV for Si (7%; 6 molecules; 0.11 eV in the final-state part alone). In tests on a few insulators and semiconductors, a line moved by 0.03 eV on average and 0.16 at most with the holes twice as far apart, at the same coverage (21 holes, in PBEsol); by 0.03 eV on average and 0.10 at most with a thicker slab (9 holes, in PBEsol); by 0.01 eV on average and 0.08 at most with a finer k-mesh (15 holes, in PBEsol); by 0.03 eV on average and 0.13 at most with a cutoff of 600 eV and exact projectors (9 holes, in r²SCAN). No shift of a surface species from a free molecule was checked against measurements, and such a one also has the error of the face's vacuum level. The lines are for this coverage, and include the field of the species in the other cells. In three PBEsol tests outside metals, a quarter of the coverage moved a line by 0.14 to 0.37 eV, or 14 to 27% of the species' change to the vacuum level. A line also depends on its structure: bonds 0.02 Å shorter moved one molecule's Hf 4f by 0.22 eV.", "substrate": {"about": "Its own lines are of a hole on one atom near the clean slab's middle, which is only 4 Å under its outermost atoms, moved by their initial-state shifts to the mean of that element's atoms there.", "binding_energy_eV": {"Si 2p3/2": {"r²SCAN": 104.24, "HSE06": 104.29, "PBEsol": 104.34}}, "standard_deviation_of_those_atoms'_levels_in_r²SCAN_eV": {"Si": 0.17}, "electronic_permittivity_in_the_slab's_middle_in_r²SCAN": 12.8, "change_of_the_vacuum_level_from_the_clean_face's_in_r²SCAN_eV": -1.18}, "lines": [{"line": "N 1s", "atom": "N1", "which_is": "N in NMe3, bonded to 3 C, and to Si of the surface", "atoms_like_it_with_itself": 1, "bond_lengths_ang": {"C": [1.49, 1.49, 1.49], "surface Si": [1.98]}, "height_over_the_clean_face's_outermost_heavy_atom_ang": 1.5, "binding_energy_eV": {"r²SCAN": 406.35, "HSE06": 406.41, "PBEsol": 406.39}, "shifts": [{"from": "free NMe3's N bonded to 3 C", "eV": {"r²SCAN": 1.6, "HSE06": 1.62, "PBEsol": 1.47}, "initial-state_part_in_r²SCAN_eV": 4.01, "final-state_part_in_r²SCAN_eV": -2.41}], "in_r²SCAN": {"bader_charge_without_and_with_the_hole_e": [-1.32, -1.24], "species'_gain_of_bader_electrons_with_the_hole": 0.23, "correction_for_the_hole's_images_already_included_eV": 2.67}}, {"line": "C 1s", "atom": "C2", "which_is": "C in NMe3, bonded to 3 H and N", "atoms_like_it_with_itself": 3, "bond_lengths_ang": {"H": [1.09, 1.09, 1.09], "N": [1.49]}, "height_over_the_clean_face's_outermost_heavy_atom_ang": 2.3, "binding_energy_eV": {"r²SCAN": 291.24, "HSE06": 291.25, "PBEsol": 291.14}, "shifts": [{"from": "free NMe3's C bonded to 3 H and N", "eV": {"r²SCAN": -0.03, "HSE06": -0.04, "PBEsol": -0.14}, "initial-state_part_in_r²SCAN_eV": 2.02, "final-state_part_in_r²SCAN_eV": -2.05}], "in_r²SCAN": {"bader_charge_without_and_with_the_hole_e": [0.21, -0.82], "species'_gain_of_bader_electrons_with_the_hole": 0.22, "range_of_the_like_atoms'_initial-state_shifts_from_this_one_eV": [-0.02, 0.13], "correction_for_the_hole's_images_already_included_eV": 2.77}}, {"line": "Si 2p3/2", "atom": "Si3", "which_is": "surface Si bonded to 3 Si, and to N of the species", "atoms_like_it_with_itself": 1, "bond_lengths_ang": {"Si": [2.38, 2.38, 2.42], "species N": [1.98]}, "height_over_the_clean_face's_outermost_heavy_atom_ang": -0.3, "binding_energy_eV": {"r²SCAN": 105.03, "HSE06": 105.11, "PBEsol": 105.08}, "shifts": [{"from": "the substrate's own line", "eV": {"r²SCAN": 0.79, "HSE06": 0.82, "PBEsol": 0.74}, "initial-state_part_in_r²SCAN_eV": 0.69, "final-state_part_in_r²SCAN_eV": 0.1}], "in_r²SCAN": {"bader_charge_without_and_with_the_hole_e": [0.24, -0.57], "correction_for_the_hole's_images_already_included_eV": 2.36}}], "agreement_of_the_functionals": {"shifts_whose_sign_they_agree_on": 2, "shifts_whose_sign_they_disagree_on": 0, "other_shifts_within_0.1_eV_of_zero_in_one_or_more": 1, "their_mean_span": "0.11 eV, or 14% of the shifts' mean size"}, "clean_face's_top_atoms'_binding_energies_in_r²SCAN_eV": ["Si bonded to 3 Si, 0.0 Å deep: 103.74", "Si bonded to 4 Si, 1.5 Å deep: 104.27", "Si bonded to 3 Si, 0.7 Å deep: 104.46"], "structure": {"about": "In Å, with z along the outward normal. The atoms with lines are numbered, and the rest of the species and the slab's nearest atoms follow.", "cell_ang": [[10.872, 0.0, 0.0], [0.0, 10.872, 0.0], [0.0, 0.0, 23.0]], "atoms": ["N1 0.00 0.00 0.00", "C2 -1.16 -0.57 0.74", "Si3 -0.52 0.50 -1.84", "C 0.48 1.19 0.76", "C 1.09 -1.01 -0.06", "H -1.97 0.16 0.74", "H -1.50 -1.48 0.25", "H -0.84 -0.79 1.76", "H 1.36 1.61 0.27", "H 0.72 0.88 1.78", "H -0.32 1.93 0.77", "H 0.73 -1.89 -0.61", "H 1.38 -1.30 0.95", "H 1.94 -0.58 -0.58", "Si -1.38 -1.43 -2.96", "Si 1.40 1.35 -2.96", "Si -2.21 2.19 -1.48", "Si 2.40 3.05 -1.61", "Si -3.08 -2.42 -1.62", "Si 3.31 -3.33 -1.53", "Si -2.59 -0.13 -4.49", "Si 0.11 2.57 -4.50", "Si 1.63 -4.21 -2.99", "Si 4.18 -1.65 -2.99", "Si -3.81 1.24 -2.97", "Si -1.26 3.78 -2.97"]}, "run_times": ["the ground state of a slab in VASP, in PBEsol and then r²SCAN, with its answer to a field (85 atoms): 454 s on 16 vCPUs (AMD EPYC).", "the ground state of a slab in VASP, in PBEsol and then r²SCAN and then HSE06 (85 atoms): 499 s on 16 vCPUs (AMD EPYC).", "a core hole of a slab in VASP, in PBEsol and then r²SCAN, 3 runs (85 atoms): 186 to 214 s each on 16 vCPUs (AMD EPYC, Intel Xeon).", "a core hole of a slab in VASP, in PBEsol and then r²SCAN and then HSE06, 3 runs (85 atoms): 370 to 506 s each on 16 vCPUs (AMD EPYC, Intel Xeon)."]}